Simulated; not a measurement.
{"formula": "YMnO3", "space_group": "P6_3cm", "property": "a U for most anions' p and metals' d shells, and the gap", "method": {"name": "ACBN0, starting from the crystal as relaxed in r²SCAN+U (U = 1.7 eV on Mn)", "program": "Octopus 16.4; Quantum ESPRESSO 7.5", "run_in": "PBEsol+U by ACBN0", "as_run": ["Octopus calculated a U, less its J, for each shell below, from its own orbitals and occupations by ACBN0, self-consistently in PBEsol, starting from the ground state's magnetic order, without spin–orbit coupling and with no atom moved."], "by_quantity": ["band gap: PBEsol with ACBN0's U's"], "in_general": "ACBN0 gives most anions' p shells and most metals' filled or filling d shells a U, from their Hartree–Fock energy, self-consistently in PBEsol without spin–orbit coupling. Its orbitals aren't orthogonalised, which can change gaps by 1 eV. A magnet starts from its ground state's order, and its orbitals' states aren't searched. On 67 crystals, four magnetic, our tests missed measured gaps by 0.5 eV on average, and by up to 2.4. Octopus calculates the U's and the bands, and Quantum ESPRESSO checks the gap with the same U's. Our own scripts read the gaps from them.", "caveats": ["These electrons may settle in several states, and Octopus can't search for the lowest, so the gap may be that of a higher one."]}, "notes": ["Octopus calculated a U, less its J, for each shell below, from its own orbitals and occupations by ACBN0, self-consistently in PBEsol, starting from the ground state's magnetic order, without spin–orbit coupling and with no atom moved.", "The band edges were sought on the k-mesh, and at the ground state's own edges and nearest valleys.", "These electrons may settle in several states, and Octopus can't search for the lowest, so the gap may be that of a higher one."], "structure": {"cell": {"a": 6.138, "c": 11.446}, "sites": [["Y", "2a", 0, 0, 0], ["Y", "4b", "1/3", "2/3", 0.044], ["Mn", "6c", 0.3338, 0, 0.2753], ["O", "2a", 0, 0, 0.2986], ["O", "4b", "1/3", "2/3", 0.2561], ["O", "6c", 0.3066, 0, 0.1122], ["O", "6c", 0.3596, 0, 0.4383]], "relaxed_in": "r²SCAN+U (U = 1.7 eV on Mn)", "starting_structure": "a measured one from the Crystallography Open Database"}, "values": {"band_gap_by_ACBN0_in_eV": 1.03, "mean_U_of_the_most_electronegative_anion's_p_shell_by_ACBN0_in_eV": 6.9}, "notes_on_the_results": {"notes": ["Hubbard U: Mn 3d 1.85, Y1 4d 0.24, Y2 4d 0.24, O1 2p 7.10, O2 2p 7.07, O3 2p 6.87 and O4 2p 6.78 eV. No other shell gets one. A state counts towards a U by its share on that shell, so the U is smaller, often by half, where the shell's band mixes with another.", "Band gap: those U's give 1.03 eV (Quantum ESPRESSO, which checks it, gives 1.06 eV). In plain PBEsol, on the same structure, the gap is 0.48 eV.", "Moments in those shells, with the ground state's in atomic spheres after them: Mn 3d 3.60 (3.25) μB."], "on_the_method": {"caveats": ["Its ground state is ferrimagnetic by opposed spins, unequal in size or number, on sites that are all alike in the starting structure."]}}, "run_times": {"this_calculation": ["Octopus, PBEsol ACBN0 self-consistent DFT+U ground state with a second run without U (30 atoms, 32 k-points, 36×36×68 real-space grid, spin-polarised): 5.5 h on 60 vCPUs (Intel Xeon)."]}}